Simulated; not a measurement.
{"formula": "KPuO(PO4)", "space_group": "C2/c", "property": "magnetic ground state among collinear orders", "method": {"name": "r²SCAN+U (U = 1 eV on Pu)", "program": "dft", "known_error": "Our tests don't give its error for the magnetic order of a compound of Np or Pu, and it can choose the wrong order, or give one to a crystal that really has none."}, "notes": ["The moments are spins alone, and a site's is that within a sphere whose radius is about 0.4 of its atom's shortest bond.", "A label such as O1 counts that element's sites, in the structure's order.", "The values with spin–orbit coupling rest on a further run, with no atom moved and the spins started along c. All the others leave it out. A small change in an actinide's spin doesn't show that the coupling matters little.", "The moments on plutonium are the spins alone, without the orbital moment, which opposes the spin and is usually as large or larger. The real moments on plutonium, and their order, may be quite different, or they may vanish."], "caution": "Some of these results are doubtful; see the notes after them.", "structure": {"cell": {"a": 7.244, "b": 9.565, "c": 7.832, "beta": 115.19}, "sites": [["K", "4e", 0, 0.3388, 0.25], ["Pu", "4a", 0, 0, 0], ["P", "4e", 0, 0.6854, 0.25], ["O", "4e", 0, 0.0726, 0.25], ["O", "8f", 0.0839, 0.221, 0.6371], ["O", "8f", 0.1705, 0.4104, 0.8869]], "relaxed_in": "r²SCAN+U (U = 1 eV on Pu)", "starting_structure": "a calculated one from the Alexandria database"}, "values": {"magnetic_order": "ferromagnetic", "kind_of_order_is_decided_in_this_method": false, "net_moment_μB_per_formula_unit": 4.0, "magnetisation_T": 0.38, "site_moments_μB": {"Pu": 3.46, "O1": -0.1}, "with_spin_orbit": {"sizes_of_spin_moments_μB": {"Pu": 3.3}, "net_spin_moment_μB_per_formula_unit": 3.85}, "without_it_on_the_same_k_points": {"sizes_of_spin_moments_μB": {"Pu": 3.46}, "net_spin_moment_μB_per_formula_unit": 4.0}, "list_of_orders": [{"order": "parallel spins", "energy_meV_per_magnetic_atom": 0}, {"order": "spins opposed in none of the Pu–Pu pairs at 3.92 Å and half at 6.00 Å", "energy_meV_per_magnetic_atom": 0.1}, {"order": "spins opposed in none of the Pu–Pu pairs at 3.92 Å and all at 6.00 Å", "energy_meV_per_magnetic_atom": 0.3}, {"order": "spins opposed in half of the Pu–Pu pairs at 3.92 Å and half at 6.00 Å", "energy_meV_per_magnetic_atom": 7.2}, {"order": "spins opposed in all of the Pu–Pu pairs at 3.92 Å and all at 6.00 Å", "energy_meV_per_magnetic_atom": 12.1}]}, "ground_state": {"method": "r²SCAN+U", "program": "dft", "energy_above_hull_meV_per_atom": 25}, "notes_on_the_results": {"notes": ["By their coarse meshes of k-points, the list's energies can be several meV off.", "The magnetic order is undecided, since the lowest states are too close to rank with confidence. One of them has opposed spins and no net moment, and the values are for another. The pairs that O bridges at over 140° are Pu–O–Pu at 3.92 Å (141°).", "This is the lowest state found from nine collinear starts. The list's distances and energies, per Pu, are from rougher runs with fewer k-points, on the structure relaxed from parallel spins. With the full k-points, and relaxed only where that promised a gain, the best other state lies 0.2 meV per Pu higher. The list leaves out further states, from +7.4 up.", "The electrons with a U may settle in several states, and this is the lowest that a search found in this cell."]}}